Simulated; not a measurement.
{"formula": "CuMnO3F", "space_group": "Imma", "property": "magnetic ground state among collinear orders", "method": {"name": "r²SCAN+U (U = 1.7 eV on Mn)", "program": "dft", "known_error": "On oxides and halides with a U in our tests, it told rightly whether a magnet has a net moment or is an antiferromagnet in 158 of 184, missed measured ordered moments by 0.3 μB on average, and gave an order to 10 of 11 that really have none. Its competing phases and elements may have used one too. Put on one zero, their energies agreed within 0.13 meV per atom in nine of ten, but about one magnetic run in fifty ended in another state."}, "notes": ["The moments are spins alone, and a site's is that within a sphere whose radius is about 0.4 of its atom's shortest bond.", "r²SCAN binds monovalent Cu in oxides too weakly against divalent Cu and the metal, by about 0.1 eV for each Cu atom in our test against measurement. So it makes Cu₂O unstable against CuO and Cu, though the real one is stable."], "caution": "Some of these results are doubtful; see the notes after them.", "structure": {"cell": {"a": 5.889, "b": 6.035, "c": 6.447}, "sites": [["Cu", "4c", 0.25, 0.25, 0.25], ["Mn", "4e", 0, 0.25, 0.7242], ["O", "4e", 0, 0.25, 0.4268], ["O", "8g", 0.25, 0.5549, 0.25], ["F", "4e", 0, 0.25, 0.01]], "relaxed_in": "r²SCAN+U (U = 1.7 eV on Mn)", "starting_structure": "a calculated one, made by putting other elements into a structure from the Materials Project or the Crystallography Open Database and relaxing it with the learned potential PET-OMat"}, "values": {"magnetic_order": "antiferromagnetic", "kind_of_order_is_decided_in_this_method": false, "net_moment_μB_per_formula_unit": 0.0, "site_moments_μB": {"Mn": [2.53, -2.53]}, "list_of_orders": [{"order": "the ground state's order (spins opposed in all of the Mn–Mn pairs at 2.97 Å and half at 4.18 Å)", "energy_meV_per_magnetic_atom": -0.1}, {"order": "parallel spins", "energy_meV_per_magnetic_atom": 0}, {"order": "spins opposed in all of the Mn–Mn pairs at 2.97 Å and none at 4.18 Å", "energy_meV_per_magnetic_atom": 1.7}, {"order": "spins opposed in half of the Mn–Mn pairs at 2.97 Å and none at 4.18 Å", "energy_meV_per_magnetic_atom": 2.8}]}, "ground_state": {"method": "r²SCAN+U", "program": "dft", "energy_above_hull_meV_per_atom": 93}, "notes_on_the_results": {"notes": ["By their coarse meshes of k-points, the list's energies can be several meV off.", "The magnetic order is undecided, since the lowest states are too close to rank with confidence. One of them has a net moment of 3.0 μB per formula unit, and the values are for another. Spins are opposed in all of the Mn–Mn pairs at 2.96 Å and in half at 4.18 Å.", "This is the lowest state found from 17 collinear starts. The list's distances and energies, per Mn, are from rougher runs with fewer k-points, on the structure relaxed from parallel spins. With the two compared states relaxed and with the full k-points, this state lies 1.1 meV per Mn below parallel spins. The list leaves out further states, from +5.0 up.", "The electrons with a U may settle in several states, and this is the lowest that a search found in this cell.", "The crystal comes out as a metal with its U, which suits insulators: a U favours moments, and an order of charges or orbitals that would open a gap can be missed."]}}